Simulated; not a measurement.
{"formula": "NaInSe2", "space_group": "R-3m", "property": "an insulator's quasiparticle gap, as photoemission measures it", "method": {"name": "G₀W₀, starting from the crystal as relaxed in r²SCAN", "program": "dft", "settings": {"start": "r²SCAN"}, "as_run": ["G₀W₀ from r²SCAN, by the DFT code, on the structure that r²SCAN relaxed in the DFT code, with the screening's full dependence on frequency and without spin–orbit coupling or phonons."], "by_quantity": ["band gap, least direct gap: G₀W₀ from r²SCAN"], "in_general": "One step of many-body perturbation theory corrects a starting functional's band edges for screened exchange and correlation. Excitons, phonons and spin–orbit coupling, which usually lower absorption edges, are left out. Started from r²SCAN it averaged 0.1 eV above 24 simple solids' measured gaps, and started from HSE06 0.3, scattering by 0.2. From r²SCAN, shallow filled d levels left gaps too narrow, by 1.4 eV in CuCl and 0.5 in ZnO, probably partly because our basis is incomplete. The DFT code calculates the quasiparticle levels. Our own scripts extrapolate them in plane waves and k-points, interpolate the corrections onto the crystal's denser bands, and for heavy atoms may estimate spin–orbit coupling from its effect in r²SCAN."}, "notes": ["G₀W₀ from r²SCAN, by the DFT code, on the structure that r²SCAN relaxed in the DFT code, with the screening's full dependence on frequency and without spin–orbit coupling or phonons."], "caution": "Some of these results are doubtful; see the notes after them.", "structure": {"cell": {"a": 3.997, "c": 20.88}, "sites": [["Na", "3a", 0, 0, 0], ["In", "3b", 0, 0, 0.5], ["Se", "6c", 0, 0, 0.2406]], "relaxed_in": "r²SCAN", "starting_structure": "a measured one from the Crystallography Open Database"}, "values": {"band_gap_by_G₀W₀_from_r²SCAN_in_eV": 2.28, "least_direct_gap_by_G₀W₀_from_r²SCAN_in_eV": 2.46, "excess_of_the_least_direct_gap_over_the_band_gap_by_G₀W₀_from_r²SCAN_in_eV": 0.18}, "notes_on_the_results": {"notes": ["Band gap by G₀W₀: 2.28 eV, indirect, from a point near k = (0, 0.13, 1.04) to the zone-boundary point k = (0, 0.5, 1). The least direct gap is 2.46 eV, at Γ. Here k is in the reciprocal axes of the conventional cell.", "In r²SCAN, G₀W₀'s two edge states lie 1.49 eV apart. With bare exact exchange in place of r²SCAN's exchange and correlation they would lie 7.0 eV apart, so screening takes back 4.7 eV. The quasiparticles' weights Z are 0.76 at the top and 0.80 at the bottom.", "Convergence: 108 k-points, with the screening and the empty bands cut off at 100 eV, give an unconverged 2.07 eV. Extrapolating the mesh, from 49 and 108 points, changes that by +0.04 eV. Extrapolating the basis, by runs with harder PAW files and cutoffs of up to 400 eV on a coarser mesh, and by a remainder that is fitted to higher cutoffs in small cells, changes it by +0.17 eV. An edge lies between the mesh's points, where the correction is interpolated. The numerical error is about ±0.06 eV, mostly from the basis.", "Spin–orbit coupling narrows r²SCAN's gap by 0.04 eV, and with its effect on each edge G₀W₀ would give about 2.24 eV."], "on_the_method": {"caveats": ["An edge lies between the mesh's points, where the correction is interpolated. The numerical error is about ±0.06 eV, mostly from the basis."], "uncertainty_of_the_calculation": {"band gap": "0.06 eV"}}}, "run_times": {"this_calculation": ["G₀W₀@r²SCAN quasiparticle energies with their ground state, 6 runs (4 atoms): from 6 s (4 k-points, 246 bands, 100 eV screening cutoff) to 5.2 min (4 k-points, 1,780 bands, 400 eV screening cutoff) on 4 vCPUs (Intel Xeon), summing to 12 min.", "r²SCAN single point with band energies, 2 runs (4 atoms, 108 k-points): 3 s (bands at 1 k-point) and 4 s (bands at 21 k-points) on 4 vCPUs (Intel Xeon).", "r²SCAN+SOC single point with band energies (4 atoms, 108 k-points, with a search for the band edges over many further k-points): 21 s on 16 vCPUs (Intel Xeon).", "Together these used 55 vCPU-minutes."]}}